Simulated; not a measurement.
{"formula": "Sr3Ru2Ge7", "space_group": "Cmmm", "property": "Mössbauer parameters", "of": {"nucleus": "99Ru"}, "method": {"name": "r²SCAN", "program": "dft", "known_error": "In our tests its isomer shifts missed 11 measured ones by 0.06 mm/s on average, of a range of 1.9."}, "notes": ["The parameters are for atoms at rest. Velocities are for the γ ray of 89.4 keV. The coupling is eQVzz, for the excited level's tabulated quadrupole moment Q of +231 mb (Stone, IAEA, INDC(NDS)-0833, 2021).", "The isomer shift is against Ru metal, from the density at the nucleus by a straight line that is fitted to the measured shifts of 11 sites. Four of those are complex ions, which we calculated in salts of our own choice. We haven't compared this nucleus's calculated couplings with measured ones."], "caution": "Some of these results are doubtful; see the notes after them.", "structure": {"cell": {"a": 4.343, "b": 26.228, "c": 4.544}, "sites": [["Sr", "2a", 0, 0, 0], ["Sr", "4j", 0, 0.3167, 0.5], ["Ru", "4i", 0, 0.1268, 0], ["Ge", "2c", 0.5, 0, 0.5], ["Ge", "4i", 0, 0.2201, 0], ["Ge", "4i", 0, 0.4142, 0], ["Ge", "4j", 0, 0.0871, 0.5]], "relaxed_in": "r²SCAN", "starting_structure": "a calculated one from the Alexandria database"}, "values": {"sites": {"Ru": {"isomer_shift_mm_per_s": -0.32, "quadrupole_coupling_mm_per_s": -0.25, "Vzz_1e21_V_per_m2": -3.23, "asymmetry": 0.11, "Vzz_axis": "along b (towards a neighbouring Ge)"}}}, "ground_state": {"method": "r²SCAN", "program": "dft", "energy_above_hull_meV_per_atom": 139, "magnetic_order": "none"}, "notes_on_the_results": {"notes": ["At Ru, a coarser mesh of k-points changes the quadrupole coupling by 0.02 mm/s.", "By Löwdin's projections, Ru's d orbitals hold 7.49 electrons, and dxy + dx²−y² − (dxz + dyz)/2 − dz² is −0.05, with z along the axis of Vzz. These counts move charge from anions to cations, so they compare only between sites with like neighbours, and to about 0.03 electron. A positive imbalance makes Vzz more positive, but uneven p orbitals, which aren't counted, often outweigh it."]}, "run_times": {"this_property": ["r²SCAN single point with electric field gradients, 2 runs (12 atoms): 13 s (720 k-points) and 20 s (432 k-points) on 16 vCPUs.", "r²SCAN single point (12 atoms, 432 k-points): 25 s on 16 vCPUs (Intel Xeon).", "Together these used 15 vCPU-minutes."]}}